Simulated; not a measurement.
{"series": "Hyperfine couplings: pairs of H in oxygen vacancies in amorphous InGaZnO₄ (cooled at 3 K/ps)", "what_changes": "the site", "about": "These values are gathered from the members' own records, and the series may have further members that aren't given here. A pair of members is compared in the methods that have both. The methods disagree on it if two put it in opposite orders, each by more than any stated margin, and it's otherwise too close to tell if one is within that margin. Signs are counted likewise. A percentage is null where the mean size is within the margin. Agreement between methods doesn't show that they're right.", "quantities": [{"quantity": "¹H's isotropic coupling at an H that isn't a hydroxyl's at charge +1 (with one electron trapped on metals), in MHz", "methods_and_checks": ["Plane-wave PAW DFT in VASP 6.6.1, with the potentials In_d, Ga_d_GW, Zn, O and H, at 450 eV, in a periodic amorphous cell of about 72 metal atoms, made self-consistent at the one k-point (¼, ¼, ¼). Each run begins with a rough one in PBEsol, which in a charged cell gives a BRMIX warning, as it starts from neutral atoms. Every run is a single point at a structure that r²SCAN relaxed in our DFT code, in a cell that a learned potential had quenched. A defect's structure is a minimum from a search about one site. It needn't be the lowest there, nor its charge the stable one. The cell has one defect for about 100 O, and a uniform background cancels any charge. Its O are matched to the perfect film's by the least movement, which also names any vacant site, and a distance from the defect is from the nearest of that site and its H. r²SCAN and LAK are meta-GGAs, and HSE06 is a screened hybrid. A hyperfine coupling, as ESR or ENDOR sees it, is between the cell's one unpaired electron and a nucleus, with the atoms at rest, scalar relativity and no spin–orbit coupling. It has an isotropic (Fermi contact) part and a dipolar one, and its principal values include both. The core's polarisation is included for O, and left out for the metals. The nuclear g-factors are 5.586 for ¹H, −0.758 for ¹⁷O, 1.231 for ¹¹⁵In, 1.344 for ⁶⁹Ga and 0.350 for ⁶⁷Zn, from PySCF's table. An atom's spin is that within its own sphere, so the atoms' spins add up to less than one, and H's small sphere holds only about 37% of a neutral H atom's. The spread is the share of the atoms over which the spin lies, by the participation ratio of their spins' sizes. The pattern's standard deviation is that in field of all the ESR lines together, resolved splittings included, from the couplings of all the cell's In, Ga and H, taken as those isotopes, over all directions, at a g of 2 and in a much greater field. It isn't one line's width, and where one nucleus gives most of it, ESR may see separate lines. In, Ga and Zn count as bonded to O within 2.65, 2.35 and 2.5 Å, and to H within 2.45, 2.2 and 2.25, and H to O within 1.3. Such a form is almost never the stable one, and many sites have none. Of about 2,100, 99% lay over the mean of the two neighbouring charges in HSE06, and a neutral H atom by 1.7 to 3.2 eV. In eight small radicals in r²SCAN, each element's largest principal values were on average within 3% of those of PySCF with all electrons. In another, whose spin lies in a p orbital of O, r²SCAN's isotropic part there was 50% too large, and HSE06's 4%. At a Zn with spin in its d shell, the core's term that is left out can exceed the isotropic coupling. In six defects' cells in r²SCAN, four k-points moved the largest isotropic coupling by at most 3%, though in three the gap closed, so a larger cell, which wasn't tried, might not hold the electron so. LAK's and HSE06's values are at r²SCAN's structure, and would differ at their own. No second code has repeated a film. Against the largest principal values at ten nuclei, of interstitial Zn in ZnSe, H in CaF₂, muonium in MgO and the radicals ZnH, GaO and InO, HSE06's median miss was 5%, with eight within 30%, which passes our bars of 15% and three quarters. r²SCAN's was 5%, and LAK's 6%. But the only Ga and In among them, in GaO and InO, were 46 and 68% too small in HSE06, 30 and 44% in r²SCAN, and 10 and 12% in LAK. We found no measured coupling of a vacancy, or in a film."], "members": [{"member": "cell 5, site 91, H 167 (Zn)", "note": "Its form is shallow in r²SCAN, and may ionise in a larger cell.", "r²SCAN": 119.0, "LAK": 130.0, "HSE06": 114.0}, {"member": "cell 5, site 91, H 168 (no metal)", "note": "Its form is shallow in r²SCAN, and may ionise in a larger cell.", "r²SCAN": -29.0, "LAK": -35.0, "HSE06": -30.0}], "agreement": {"margin": 10.0, "all methods": {"on_each_member's_sign": {"agree": 2, "disagree": 0}, "on_each_pair's_order": {"agree": 1, "disagree": 0}}, "LAK against r²SCAN": {"on_each_member's_sign": {"agree": 2, "disagree": 0}, "on_each_pair's_order": {"agree": 1, "disagree": 0}, "mean_difference": 2.5, "mean_absolute_difference_as_percent_of_the_mean_size": 11.5, "mean_absolute_difference_in_changes_between_members_as_percent_of_their_mean_size": 11.5}, "HSE06 against r²SCAN": {"on_each_member's_sign": {"agree": 2, "disagree": 0}, "on_each_pair's_order": {"agree": 1, "disagree": 0}, "mean_difference": -3.0, "mean_absolute_difference_as_percent_of_the_mean_size": 4.1, "mean_absolute_difference_in_changes_between_members_as_percent_of_their_mean_size": 2.7}}}]}